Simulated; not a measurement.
{"formula": "InAlAs2", "space_group": "I-42d", "property": "point defect", "of": {"defect": "C on As's site"}, "method": {"name": "r²SCAN+rVV10 supercell at one k-point, searched from several starting structures in PBEsol, corrected for its size, and set against HSE06's band edges", "program": "VASP 6.6.1, with our DFT code for the band edges and the permittivity, and pydefect 0.10.1 for the correction", "known_error": "Twenty-four acceptors' levels were 0.26 eV from measured ones on average, and mostly too deep; formation energies were 0.5 eV off for Schottky and Frenkel pairs, nearly all in halides, and a like calculation of neutral oxygen vacancies was 0.8 eV off."}, "notes": ["Charges from +1 to −1 were calculated, in a supercell of 48 atoms whose images lie 11.0 Å apart. There, at one mean-value k-point, away from Γ, VASP relaxed eight defect structures with PBEsol, and then, with r²SCAN+rVV10, the best at each charge that the defect held. A relaxation stops, often at its first step in the second functional, once it is predicted to gain under 4 meV more in the first or 8 meV in the second, and that gain is counted. One that runs out of steps may have up to 50 meV left. The size correction (after Kumagai and Oba) uses a static permittivity of 12.2 to 12.3 by axis.", "Only the nearest neighbours are listed, so longer bonds may be left out.", "The remaining notes are on the crystal's structure and ground state.", "The gap in r²SCAN+rVV10 is typically 20 to 30% too narrow, by our tests."], "caution": "Some of these results are doubtful; see the notes after them.", "structure": {"cell": {"a": 5.871, "c": 11.689}, "sites": [["In", "4a", 0, 0, 0], ["Al", "4b", 0, 0, 0.5], ["As", "8d", 0.2761, 0.25, 0.125]], "relaxed_in": "r²SCAN+rVV10", "starting_structure": "a calculated one from the Alexandria database"}, "values": {"host_band_gap_eV": 1.64, "stable_charges": [0, -1], "transition_levels": [{"charges": "0/-1", "above_valence_band_eV": 0.04, "below_conduction_band_eV": 1.6, "kind": "shallow acceptor"}], "formation_energy_with_fermi_level_at_valence_band_top_eV": {"0": 2.53, "-1": 2.57}, "formation_energy_with_fermi_level_in_mid_gap_eV": 1.75, "growth_for_these_energies": {"favours_the_defect": "most", "chemical_potentials_from_elements_at_0_K_eV": {"C": 0.0, "As": -0.72}, "in_equilibrium_with": ["elemental C", "elemental In", "solid AlAs from the Materials Project"]}}, "ground_state": {"method": "r²SCAN+rVV10", "program": "our DFT code", "energy_above_hull_meV_per_atom": 0, "magnetic_order": "none"}, "notes_on_the_results": {"notes": ["Aligned by the mean electrostatic potential, HSE06's valence-band top lies 0.19 eV below r²SCAN+rVV10's, and its conduction-band bottom 0.11 eV above r²SCAN+rVV10's, whose gap is 1.34 eV with the supercell's settings. Unless it is said below, a deep level stays put while those edges move, so its depth changes by that edge's shift.", "The level (0/−1) is shallow: no deeper state of its hole was found by a search that began in PBEsol, and a hydrogen-like model with a calculated band mass of 0.39 free-electron masses binds it by roughly 0.035 eV.", "At a charge of −1, it has 2 Al at 2.00 Å and 2 In at 2.26 Å, where As had 2 Al at 2.45 Å and 2 In at 2.63 Å.", "With the Fermi level at the valence-band top, the formation energy is 3.66 eV at a charge of +1. By these runs that charge is never stable, and in a larger cell the defect may not keep it.", "The remaining notes are on the crystal's structure and ground state.", "An estimate puts this formula's other structure higher. It rests on a stored DFT result in our DFT code's r²SCAN, shifted by a fit to the scale of our DFT code's r²SCAN+rVV10. Only the shift depends on a structure that a learned potential relaxed."]}, "run_times": {"this_property": ["Our DFT code, r²SCAN single point, 2 runs (8 atoms): 7 s (75 k-points) and 9 s (200 k-points) on 4 vCPUs (AMD EPYC).", "Our DFT code, r²SCAN single point with band energies, 3 runs (8 atoms): from 5 s (5×5×5 k-mesh, bands at 4 k-points) to 12 s (75 k-points, bands at 49 k-points) on 4 vCPUs (AMD EPYC), summing to 26 s.", "Our DFT code, HSE06 single point with band energies (8 atoms, 75 k-points, bands at 3 k-points): 39 s on 16 vCPUs (AMD EPYC).", "Our DFT code, r²SCAN DFPT Γ-point phonons, permittivity and Born charges with their ground state (8 atoms, 147 k-points, 8×8×8 k-mesh for the density and further k-points of its own for the field's response): 49 s on 16 vCPUs (AMD EPYC).", "pydefect, finite-size charge corrections, 7 runs: 2 s each on 4 vCPUs, summing to 14 s.", "Its runs, timed or not, include those on the perfect crystal, and any on an element, but not those behind its hull of competing phases."]}}